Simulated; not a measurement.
{"formula": "CsLiLa2S4", "space_group": "Cmcm", "property": "refractive index and optical absorption", "method": {"name": "r²SCAN+rVV10 by independent particles, moved to HSE06's gap, without excitons, local fields, phonons or spin–orbit coupling", "program": "dft", "known_error": "In our tests on 54 crystals with direct gaps over 1.2 eV, it missed the refractive index measured below the gap by 3% on average, while Abbe numbers were about a quarter too high, and absorption near the edge was often only half the measured."}, "notes": ["r²SCAN+rVV10 misplaces the f levels of La, so the transitions from or to them are unreliable.", "The onsets share the error of HSE06's gap. In our tests on 150 semiconductors to which it gave 1 to 4 eV, HSE06 missed the measured gap by 0.3 eV on average, and was up to about 1 eV too narrow in ionic ones.", "Coordinates of k are in the reciprocal axes of the conventional cell.", "The remaining notes are on the crystal's structure and ground state.", "The gap in r²SCAN+rVV10 is typically 20 to 30% too narrow, by our tests."], "structure": {"cell": {"a": 4.265, "b": 14.385, "c": 14.502}, "sites": [["Cs", "4c", 0, 0.1047, 0.25], ["Li", "4c", 0, 0.8288, 0.25], ["La", "8f", 0, 0.3662, 0.0589], ["S", "4a", 0, 0, 0], ["S", "4c", 0, 0.4119, 0.25], ["S", "8f", 0, 0.2572, 0.6067]], "relaxed_in": "r²SCAN+rVV10", "starting_structure": "a calculated one from the Alexandria database"}, "values": {"refractive_index_at_long_wavelengths": 2.21, "electronic_permittivity": 4.87, "refractive_index_at_589_nm": 2.32, "refractive_index_at_589_nm_by_polarisation": {"along a": 2.34, "along b": 2.29, "along c": 2.33}, "birefringence_at_long_wavelengths": 0.037, "birefringence_at_589_nm": 0.046, "abbe_number": 14, "onset_of_direct_absorption_at_1_per_μm_eV": 3.35, "onset_above_band_gap_eV": 0.51, "onset_of_direct_absorption_at_10_per_μm_eV": 3.65, "direct_absorption_at_589_nm_per_μm": 0, "efficiency_of_an_ideal_solar_cell_0.5_μm_thick_by_direct_absorption_percent": 2.0}, "ground_state": {"method": "r²SCAN+rVV10", "program": "dft", "energy_above_hull_meV_per_atom": 0, "magnetic_order": "none"}, "notes_on_the_results": {"notes": ["Every transition is moved up by 0.54 eV, which makes the least direct gap 2.89 eV, as in HSE06. The band gap in HSE06 is 2.84 eV, and without phonons nothing is absorbed between the two.", "The transition across r²SCAN+rVV10's least direct gap, at a point near k = (0, 1, 0.22), is forbidden or nearly so: its Kane energy 2|p|²/m is under 0.01 eV. The first transition at that point whose mean Kane energy is 1 eV or more lies 0.66 eV higher.", "Direct absorption that is under 1 per μm, but can still matter in a thick piece, begins at the least direct gap of 2.89 eV.", "Some polarisation reaches 1 per μm at 3.31 eV, and at 3.43 eV all of them do, a spread of 0.11 eV. By axis, it is first reached at 3.31 eV along a, 3.38 eV along b and 3.43 eV along c.", "Up to 10 eV, the mean ε₂, smoothed by 0.1 eV, has peaks of 6.5 at 4.8 eV and 6.9 at 7.3 eV.", "Sunlight (AM1.5G) offers 2.8 mA/cm² above the band gap of 2.84 eV, of which a film 500 nm thick on a mirror, with no reflection at its front, absorbs 0.9. With only the radiative loss of a perfect absorber with that gap, a film's efficiency would be 2.0%."]}, "run_times": {"this_property": ["HSE06 single point with band energies (16 atoms, 24 k-points, bands at 5 k-points): 59 s on 16 vCPUs (Intel Xeon).", "r²SCAN+rVV10 single point with independent-particle optics (16 atoms, 48 k-points, 24-point k-mesh for the optics, 186 bands, k·p interpolation between the k-points): 76 s on 4 vCPUs (AMD EPYC).", "r²SCAN+rVV10 single point with independent-particle optics (16 atoms, 48 k-points, 1 k-point for the optics, 78 empty bands): 26 s on 4 vCPUs (AMD EPYC).", "Together these used 23 vCPU-minutes."]}}